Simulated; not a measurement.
{"material": "amorphous Al₀.₅La₀.₅O₁.₂₉N₀.₁₄ on GaN", "family": "amorphous insulators on GaN and silicon carbide", "design": {"channel": "GaN", "host": "Al", "guest": "La", "share": 0.5, "nitrogen": 0.1}, "what": "one cell of amorphous Al₀.₅La₀.₅O₁.₂₉N₀.₁₄", "formula": "Al22La22N6O57", "method": "Quenched from the melt with the learned potential PET-MAD, which also gave the vibrations, and relaxed with its cell in r²SCAN (our DFT code). The gap with vibrations is from one snapshot, so its difference from the gap at rest is noisy. A gap is at Γ. It passes over one filled level for every 20 anions, and up to as many empty ones that are spread over fewer than ten atoms. The optical permittivity is from r²SCAN in VASP.", "check_against_measurements": {"summary": "Barriers for holes were compared with 18 photoemission values from three groups, mostly of simple oxides on GaN. A change of insulator within one group's values was 0.63 eV off, against 1.03 eV for predicting no change, but among the metal oxides alone it was hardly better than predicting no change. Barriers for electrons failed the same check (1.6 eV off, no better than no change), and oxynitrides, the interface's own dipole and the other properties are unchecked.", "properties": {"barrier for holes": {"bar": "missed, with an error in a change of 0.63 eV, where 0.5 was allowed and predicting no change gives 1.03", "least_change_taken_as_resolved": "0.65 eV"}}, "failed": {"barrier for electrons": "an error in a change of 1.63 eV, against a bar of 0.50 and 1.60 for predicting no change"}}, "known_limit": "Against 12 measured cases on GaN and SiC, ten of this method's conduction edges were within about 0.8 eV, as often high as low. MgO's was about 3 eV too low, and that of an oxide of Al and Ti 1.5 eV too high. So a change in the barrier for electrons between insulators was no better than predicting none.", "caveats": ["By our own rule, a cell is partly crystallised if its cations' strongest Bragg peak is over half a perfect crystal's. Glassy ones have 0.15 to 0.4 of it, and some lie between.", "The hybrid's gaps of these glasses can miss those of real films by about 2 eV either way. Silica's is 9.9 eV against a measured 8.9 (Afanas'ev and Stesmans, 2000), and MgO's barriers on GaN are 2.3 eV for holes and 0.1 for electrons, against a measured 1.2 and 2.8 (Supardan and colleagues, 2019)."], "quench_ps": 13.8, "partly_crystallised": false, "density_g_cm3": 4.727, "optical_permittivity_zz": 3.546, "gap_ev": {"r2scan": 3.24, "hse06": 4.095, "dielectric_dependent_pbe0": 5.087, "dielectric_dependent_pbe0_with_vibrations": 5.167}, "cations": {"Al": {"anions_around": 4.045, "median_bond_angstrom": 1.776}, "La": {"anions_around": 6.682, "median_bond_angstrom": 2.507}}, "largest_force_left_ev_angstrom": 0.028, "structure_from_learned_potential": {"lattice_angstrom": [[11.743, 0.0, 0.0], [0.0, 11.743, 0.0], [0.0, 0.0, 11.743]], "sites_fractional": [["O", 0.1909, 0.6731, 0.6587], ["O", 0.3785, 0.6749, 0.7751], ["O", 0.7732, 0.6991, 0.6412], ["La", 0.0492, 0.127, 0.7037], ["O", 0.1974, 0.6994, 0.1423], ["O", 0.9014, 0.6248, 0.2223], ["La", 0.4943, 0.2598, 0.4504], ["La", 0.4004, 0.5894, 0.4144], ["Al", 0.5881, 0.4416, 0.972], ["O", 0.9553, 0.8495, 0.2353], ["Al", 0.5532, 0.8011, 0.453], ["O", 0.3085, 0.3048, 0.9269], ["N", 0.1917, 0.6158, 0.9208], ["La", 0.9371, 0.8385, 0.6113], ["La", 0.2335, 0.8547, 0.7384], ["O", 0.484, 0.3751, 0.2775], ["Al", 0.1329, 0.0173, 0.9425], ["La", 0.7816, 0.624, 0.4284], ["O", 0.4645, 0.7664, 0.9934], ["O", 0.6209, 0.1063, 0.6255], ["Al", 0.6323, 0.7471, 0.6821], ["Al", 0.1371, 0.7298, 0.0066], ["Al", 0.4529, 0.0621, 0.1891], ["O", 0.6056, 0.8881, 0.7132], ["O", 0.4199, 0.5924, 0.2012], ["O", 0.2173, 0.0513, 0.8247], ["Al", 0.7311, 0.34, 0.5337], ["O", 0.631, 0.4729, 0.1112], ["O", 0.1767, 0.8797, 0.9897], ["N", 0.0993, 0.2953, 0.8426], ["Al", 0.1032, 0.6095, 0.5571], ["O", 0.0717, 0.4754, 0.6093], ["O", 0.5284, 0.9443, 0.4836], ["O", 0.5443, 0.6944, 0.5642], ["La", 0.9242, 0.2106, 0.3831], ["O", 0.672, 0.4386, 0.8482], ["Al", 0.2401, 0.3315, 0.7873], ["N", 0.9791, 0.002, 0.9187], ["O", 0.8532, 0.0232, 0.6879], ["Al", 0.8382, 0.0162, 0.8388], ["O", 0.2003, 0.5719, 0.4411], ["O", 0.5334, 0.9444, 0.1423], ["O", 0.6046, 0.5639, 0.3507], ["La", 0.903, 0.1577, 0.0564], ["Al", 0.7655, 0.0909, 0.5824], ["Al", 0.5436, 0.5073, 0.2275], ["Al", 0.1667, 0.2695, 0.9793], ["O", 0.8968, 0.4242, 0.7524], ["O", 0.8066, 0.2343, 0.6067], ["O", 0.5618, 0.2934, 0.9812], ["La", 0.2235, 0.2201, 0.2375], ["O", 0.8634, 0.3096, 0.222], ["Al", 0.9576, 0.8457, 0.9007], ["La", 0.7984, 0.5958, 0.8127], ["O", 0.9207, 0.3649, 0.001], ["O", 0.6099, 0.3619, 0.6166], ["O", 0.1452, 0.1327, 0.0407], ["La", 0.296, 0.5155, 0.0528], ["N", 0.9837, 0.6852, 0.4935], ["O", 0.9789, 0.7467, 0.0165], ["O", 0.4013, 0.4286, 0.5254], ["O", 0.3014, 0.1897, 0.4176], ["La", 0.6557, 0.2719, 0.2013], ["Al", 0.9483, 0.3933, 0.6136], ["O", 0.0433, 0.1197, 0.2533], ["O", 0.4645, 0.5214, 0.9348], ["O", 0.8405, 0.4405, 0.5174], ["O", 0.4302, 0.7826, 0.3672], ["La", 0.6696, 0.2309, 0.7959], ["O", 0.8139, 0.0452, 0.4497], ["Al", 0.4328, 0.2204, 0.9619], ["La", 0.9814, 0.4419, 0.1689], ["O", 0.8152, 0.8565, 0.8566], ["O", 0.7171, 0.0637, 0.9124], ["La", 0.0808, 0.6955, 0.3226], ["O", 0.7521, 0.8169, 0.1112], ["N", 0.6167, 0.6675, 0.815], ["O", 0.1777, 0.8631, 0.3582], ["La", 0.2025, 0.3608, 0.5071], ["La", 0.1136, 0.9497, 0.1998], ["O", 0.2932, 0.4606, 0.7412], ["O", 0.5432, 0.1251, 0.2903], ["Al", 0.4791, 0.6678, 0.8861], ["O", 0.8752, 0.2007, 0.8434], ["La", 0.3135, 0.9748, 0.4508], ["O", 0.0957, 0.3439, 0.3313], ["O", 0.1131, 0.9591, 0.6135], ["O", 0.3212, 0.0052, 0.2392], ["O", 0.0248, 0.2663, 0.5639], ["O", 0.4011, 0.1638, 0.0937], ["Al", 0.9491, 0.333, 0.8583], ["Al", 0.8825, 0.7557, 0.1444], ["La", 0.7047, 0.9597, 0.2842], ["Al", 0.3395, 0.1068, 0.7453], ["O", 0.1637, 0.3633, 0.0966], ["Al", 0.5299, 0.9839, 0.63], ["O", 0.6927, 0.2855, 0.4013], ["La", 0.4967, 0.4998, 0.6961], ["O", 0.6918, 0.7958, 0.3988], ["O", 0.768, 0.1047, 0.1733], ["O", 0.4549, 0.1519, 0.8317], ["La", 0.6375, 0.8794, 0.9612], ["Al", 0.2464, 0.5988, 0.7782], ["O", 0.0306, 0.7966, 0.7818], ["La", 0.3896, 0.7989, 0.1699], ["N", 0.375, 0.9902, 0.6526], ["O", 0.2711, 0.2287, 0.683]]}, "structure_after_r2scan": {"lattice_angstrom": [[11.457, 0.147, -0.285], [0.147, 12.057, -0.124], [-0.285, -0.124, 11.823]], "sites_fractional": [["O", 0.1781, 0.676, 0.6609], ["O", 0.3776, 0.6683, 0.7717], ["O", 0.7776, 0.6965, 0.6521], ["La", 0.044, 0.1303, 0.6975], ["O", 0.202, 0.7243, 0.1466], ["O", 0.9273, 0.6259, 0.1917], ["La", 0.4908, 0.2594, 0.4515], ["La", 0.3999, 0.5899, 0.414], ["Al", 0.5937, 0.4379, 0.9789], ["O", 0.937, 0.8535, 0.2306], ["Al", 0.5504, 0.8021, 0.4494], ["O", 0.314, 0.3059, 0.9313], ["N", 0.1979, 0.6247, 0.9237], ["La", 0.9371, 0.8406, 0.6185], ["La", 0.2383, 0.8591, 0.7371], ["O", 0.472, 0.3727, 0.2771], ["Al", 0.1426, 0.0245, 0.9425], ["La", 0.7719, 0.6221, 0.4556], ["O", 0.4705, 0.7719, 0.9838], ["O", 0.6198, 0.0993, 0.6268], ["Al", 0.6317, 0.7433, 0.6859], ["Al", 0.1481, 0.7428, 0.0049], ["Al", 0.4542, 0.0543, 0.1923], ["O", 0.5996, 0.8813, 0.7201], ["O", 0.4206, 0.5887, 0.1997], ["O", 0.2196, 0.0546, 0.823], ["Al", 0.7304, 0.3331, 0.5366], ["O", 0.6303, 0.4602, 0.1227], ["O", 0.1898, 0.8882, 0.9875], ["N", 0.0996, 0.2951, 0.8413], ["Al", 0.0962, 0.6111, 0.5515], ["O", 0.0669, 0.4826, 0.6045], ["O", 0.5245, 0.9386, 0.4889], ["O", 0.55, 0.6977, 0.558], ["La", 0.9139, 0.205, 0.3744], ["O", 0.678, 0.4355, 0.8585], ["Al", 0.24, 0.3325, 0.7901], ["N", 0.9836, 0.0105, 0.9267], ["O", 0.8536, 0.0227, 0.6887], ["Al", 0.8407, 0.0266, 0.8394], ["O", 0.1929, 0.5756, 0.4372], ["O", 0.5421, 0.9399, 0.1525], ["O", 0.6019, 0.5518, 0.3604], ["La", 0.8963, 0.1606, 0.06], ["Al", 0.7647, 0.0875, 0.5784], ["Al", 0.5417, 0.4966, 0.2342], ["Al", 0.1692, 0.2731, 0.9803], ["O", 0.8973, 0.4196, 0.7531], ["O", 0.8095, 0.2249, 0.6025], ["O", 0.5669, 0.2941, 0.9788], ["La", 0.2238, 0.2187, 0.2358], ["O", 0.8502, 0.3055, 0.2188], ["Al", 0.9623, 0.8598, 0.901], ["La", 0.8017, 0.5869, 0.8235], ["O", 0.9233, 0.3557, 0.0016], ["O", 0.61, 0.3545, 0.6212], ["O", 0.1579, 0.1401, 0.0384], ["La", 0.2979, 0.5133, 0.049], ["N", 0.9735, 0.6911, 0.4867], ["O", 0.989, 0.765, 0.0132], ["O", 0.3975, 0.4342, 0.5273], ["O", 0.2953, 0.1914, 0.4209], ["La", 0.6367, 0.2559, 0.2004], ["Al", 0.951, 0.3958, 0.6165], ["O", 0.0385, 0.1207, 0.239], ["O", 0.471, 0.5251, 0.9384], ["O", 0.8324, 0.4365, 0.524], ["O", 0.4211, 0.779, 0.3659], ["La", 0.6662, 0.2314, 0.7938], ["O", 0.8162, 0.038, 0.4494], ["Al", 0.4397, 0.2169, 0.9624], ["La", 0.9766, 0.4343, 0.1763], ["O", 0.8164, 0.8727, 0.8537], ["O", 0.7199, 0.073, 0.9161], ["La", 0.0776, 0.7109, 0.3235], ["O", 0.7497, 0.8012, 0.0881], ["N", 0.6173, 0.6579, 0.8095], ["O", 0.1645, 0.8809, 0.3592], ["La", 0.1985, 0.3627, 0.5062], ["La", 0.1087, 0.9487, 0.1897], ["O", 0.2857, 0.4613, 0.7493], ["O", 0.5265, 0.1269, 0.3032], ["Al", 0.4828, 0.6652, 0.886], ["O", 0.8737, 0.1987, 0.8369], ["La", 0.3136, 0.9813, 0.4456], ["O", 0.0912, 0.3378, 0.3293], ["O", 0.1041, 0.9586, 0.6179], ["O", 0.3162, 0.006, 0.2308], ["O", 0.0258, 0.2725, 0.5639], ["O", 0.4263, 0.1572, 0.0918], ["Al", 0.9464, 0.3271, 0.8591], ["Al", 0.8886, 0.7535, 0.1275], ["La", 0.7348, 0.9383, 0.276], ["Al", 0.3387, 0.1079, 0.7442], ["O", 0.1676, 0.3659, 0.0982], ["Al", 0.5292, 0.9804, 0.6331], ["O", 0.6902, 0.2793, 0.4026], ["La", 0.4922, 0.4941, 0.7018], ["O", 0.6872, 0.7906, 0.3915], ["O", 0.7702, 0.0997, 0.1845], ["O", 0.4595, 0.1474, 0.8337], ["La", 0.6362, 0.8903, 0.9516], ["Al", 0.2403, 0.6019, 0.7786], ["O", 0.0408, 0.8107, 0.7885], ["La", 0.4024, 0.7933, 0.1648], ["N", 0.3713, 0.9936, 0.6503], ["O", 0.2738, 0.2324, 0.6861]]}, "run_times": ["r²SCAN and HSE06 on the channel's crystal in our DFT code (4 atoms): 11 s on 16 vCPUs (Intel Xeon).", "melt, quench and vibrations of the glass with PET-MAD, 6 runs (107 atoms): 2,384 to 3,358 s each on 4 vCPUs (AMD EPYC).", "r²SCAN relaxation of the glass in our DFT code, 6 runs (107 atoms): 308 to 1,019 s each on 16 vCPUs (AMD EPYC, Intel Xeon).", "levels of the glass in our DFT code, once with HSE06 and twice with dielectric-dependent PBE0, 6 runs (107 atoms): 234 to 487 s each on 16 vCPUs (AMD EPYC, Intel Xeon).", "melt and quench of the insulator on the channel with PET-MAD, 10 runs (288 atoms): 807 to 1,651 s each on 16 vCPUs (AMD EPYC, Intel Xeon).", "r²SCAN relaxation of the stack in our DFT code, 10 runs (378 atoms): 453 to 1,351 s each on 16 vCPUs (AMD EPYC, Intel Xeon)."]}